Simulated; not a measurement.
{"formula": "InVO4", "space_group": "Cmcm", "property": "point defect", "of": {"defect": "V on In's site"}, "method": {"name": "r²SCAN supercell at one k-point, searched from several starting structures in PBEsol, relaxed in VASP, given its energies by single points in our DFT code, corrected for its size, and set against HSE06's band edges", "program": "VASP 6.6.1 for the supercells' structures, with our DFT code for their energies, our DFT code for the band edges and the permittivity, and pydefect 0.10.1 for the correction", "known_error": "This sort of defect wasn't checked systematically, but donors' levels deeper than 0.1 eV were 0.4 eV from measured ones on average, and anion vacancies' 0.6 eV; formation energies were 0.5 eV off for Schottky and Frenkel pairs, nearly all in halides, and a like calculation of neutral oxygen vacancies was 0.8 eV off. All those tests but the oxygen vacancies' had VASP's energies for the supercells, and not our DFT code's. The cells weren't relaxed again in our DFT code, which would usually change the energies only slightly. A capture's relaxation and emission peak are more sensitive to that."}, "notes": ["Charges from +2 to −4 were calculated, in a supercell of 72 atoms whose images lie 9.6 Å apart. There, at one mean-value k-point, away from Γ, VASP relaxed 34 defect structures with PBEsol, and then, with r²SCAN, the best at each charge that the defect held. A relaxation stops, often at its first step in the second functional, once it is predicted to gain under 4 meV more in the first or 8 meV in the second, and that gain is counted. One that runs out of steps may have up to 50 meV left. The size correction (after Kumagai and Oba) uses a static permittivity of 7.9 to 10.8 by axis.", "Where V has a partly filled d or f shell, its levels are less sure, since r²SCAN misplaces such a shell.", "Only the nearest neighbours are listed, so longer bonds may be left out. In such a compound of V, HSE06's gap may be too wide as well as too narrow, and the levels' depths err with it. The edges' error also passes into the formation energies of charged states, and of those with a shallow or localised carrier.", "The remaining notes are on the crystal's structure and ground state.", "In our tests on thirteen oxides of pentavalent V, the gap in r²SCAN was from 13% narrower than the measured one to 30% wider, and more often wider."], "caution": "Some of these results are doubtful; see the notes after them.", "structure": {"cell": {"a": 5.745, "b": 8.523, "c": 6.645}, "sites": [["In", "4a", 0, 0, 0], ["V", "4c", 0, 0.3599, 0.25], ["O", "8f", 0, 0.248, 0.0458], ["O", "8g", 0.2431, 0.9752, 0.25]], "relaxed_in": "r²SCAN", "starting_structure": "a measured one from the Crystallography Open Database"}, "values": {"host_band_gap_eV": 4.71, "stable_charges": [2, 1, 0, -1], "transition_levels": [{"charges": "+2/+1", "above_valence_band_eV": 1.33, "below_conduction_band_eV": 3.38}, {"charges": "+1/0", "above_valence_band_eV": 2.58, "below_conduction_band_eV": 2.13}, {"charges": "0/-1", "above_valence_band_eV": 3.85, "below_conduction_band_eV": 0.86}], "formation_energy_with_fermi_level_at_valence_band_top_eV": {"+2": -3.55, "+1": -2.22, "0": 0.36, "-1": 4.21}, "formation_energy_with_fermi_level_in_mid_gap_eV": 0.14, "growth_for_these_energies": {"favours_the_defect": "most", "chemical_potentials_from_elements_at_0_K_eV": {"V": -3.98, "In": -1.91}, "in_equilibrium_with": ["solid V₉O₁₇", "solid V₆O₁₃ from the Materials Project"]}, "opposite_growth": {"chemical_potentials_from_elements_at_0_K_eV": {"V": -6.31, "In": -2.98}, "in_equilibrium_with": ["O₂ gas at 1000 K and 1 bar", "solid In₂O₃ from the Materials Project"], "adds_to_formation_energy_eV": 1.26}, "unpaired_electrons": {"+2": 0, "+1": 1, "0": 2, "-1": 3}, "capture_of_a_carrier": {"charge_before": 0, "captures": "hole", "zero_phonon_line_eV": 2.58, "relaxation_energy_eV": null, "mean_phonon_energy_meV": null, "huang_rhys_factor": null, "classical_barrier_to_nonradiative_capture_eV": null, "emission_peak_if_radiative_eV": null, "emission_width_at_300_K_eV": null}}, "ground_state": {"method": "r²SCAN", "program": "our DFT code", "energy_above_hull_meV_per_atom": 0, "magnetic_order": "none"}, "notes_on_the_results": {"notes": ["Aligned by the mean electrostatic potential, HSE06's valence-band top lies 0.67 eV below r²SCAN's, and its conduction-band bottom 0.47 eV above r²SCAN's, whose gap is 3.57 eV with the supercell's settings. Unless it is said below, a deep level stays put while those edges move, so its depth changes by that edge's shift.", "The formation energies and levels are from single points in our DFT code with r²SCAN, at the same k-point, on the structures that VASP relaxed: the perfect cell's and the defect's at charges of +2, +1, 0, −1 and −2. The elements' energies are our DFT code's too, as the chemical potentials are. The structures, the spins, the orbitals that decide which states count and the relaxation that follows a capture are VASP's. So are r²SCAN's own gap and band edges above, and the energy by which the perfect crystal traps a carrier, which therefore compares only roughly with the energies here.", "At a charge of +2, it has 6 O at 1.84 to 1.94 Å, where In had 6 O at 2.14 to 2.18 Å. At a charge of +1, with one unpaired electron and 85% of the atoms' spin on one V, it has 6 O at 1.86 to 2.00 Å, where In had 6 O at 2.14 to 2.18 Å. At a charge of 0, with two unpaired electrons and 80% of the atoms' spin on one V, it has 6 O at 1.94 to 2.05 Å, where In had 6 O at 2.14 to 2.18 Å. At a charge of −1, with three unpaired electrons and 68% of the atoms' spin on one V, it has 6 O at 1.99 to 2.11 Å, where In had 6 O at 2.14 to 2.18 Å.", "At a charge of 0 the defect can capture a hole from the valence-band top, which frees 2.58 eV. The energy that the atoms then give to phonons is too sensitive to the small forces that were left on the initial structure, so it isn't given, and nor is what follows from it. Any error in HSE06's gap passes into these energies. Transitions within V's own d or f shells weren't calculated. The hole is taken from its band's edge, though by this method it first traps itself in this crystal, by 0.33 eV, which would lower the zero-phonon line by as much.", "With the Fermi level at the valence-band top, the formation energy is 10.62 eV at a charge of −2. By these runs that charge is never stable, and in a larger cell the defect may not keep it.", "O₂ is taken as no richer than at 1000 K and 1 bar, and all else is at 0 K. With the Fermi level less than 2.22 eV above the valence-band top, or less than 0.50 eV below the conduction-band bottom, its energy is below zero, so it would form until it had pushed the Fermi level back."]}, "run_times": {"this_property": ["Our DFT code, r²SCAN single point, 7 runs: from 9 s (12 atoms, 60 k-points) to 2.0 min (72 atoms, 1 k-point, spin-polarised) on 4 vCPUs (Intel Xeon), summing to 7.4 min.", "Our DFT code, HSE06 single point with band energies (12 atoms, 45 k-points, bands at 1 k-point): 47 s on 16 vCPUs (Intel Xeon).", "Our DFT code, r²SCAN single point with band energies (12 atoms, 180 k-points, bands at 4 k-points): 18 s on 4 vCPUs (Intel Xeon).", "Our DFT code, r²SCAN DFPT Γ-point phonons, permittivity and Born charges with their ground state (12 atoms, 60 k-points, further k-points of its own for the field's response): 28 s on 16 vCPUs (AMD EPYC).", "pydefect, finite-size charge corrections, 33 runs: 2 to 3 s each on 4 vCPUs, summing to 82 s.", "Its runs, timed or not, include those on the perfect crystal, and any on an element, but not those behind its hull of competing phases."]}}